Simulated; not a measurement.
{"formula": "Eu3TaAs3O", "space_group": "Pnma", "property": "Bader charges", "method": {"name": "r²SCAN+rVV10, with Bader's analysis of the density", "program": "our DFT code", "known_error": "In our tests on over 100 crystals, our DFT code's and VASP's mean charges of an element differed by 0.01 e in the median, and by about 0.3 e at most, in perchlorates, where our DFT code's match a calculation with all the electrons."}, "notes": ["Sites are numbered by element in the order of the structure's list, and are given only where an element's atoms differ by 0.05 e or more.", "A Bader charge is not an oxidation state: in a salt it's usually smaller, and in an alloy it also counts how the atoms share the space.", "Our own script averages the atoms' charges, and gives any maximum of the density on a bond between two like atoms of a non-metal or metalloid to those atoms.", "Electrons between the atoms, as in an electride, count as an atom's unless the density has a maximum there.", "The values leave out spin–orbit coupling.", "The remaining notes are on the crystal's structure and ground state.", "r²SCAN can make the volume of a compound of divalent Eu 5% too small."], "caution": "The crystal's structure or ground state is in some doubt; see the notes after the results.", "structure": {"cell": {"a": 6.182, "b": 10.509, "c": 12.526}, "sites": [["Eu", "4c", 0.2343, 0.25, 0.128], ["Eu", "8d", 0.25, 0.5408, 0.3739], ["Ta", "4c", 0.1608, 0.25, 0.5532], ["As", "4c", 0.2373, 0.25, 0.3626], ["As", "8d", 0.2409, 0.5399, 0.1259], ["O", "4c", 0.3552, 0.25, 0.9414]], "relaxed_in": "r²SCAN+rVV10", "starting_structure": "a measured one from the Crystallography Open Database"}, "values": {"mean_charges_e": {"Eu": 1.45, "Ta": 1.66, "As": -1.57, "O": -1.32}, "charges_of_unlike_sites_e": {"As1": -1.53, "As2": -1.58}, "mean_basin_volumes_Å3": {"Eu": 20.8, "Ta": 17.5, "As": 36.1, "O": 15.4}}, "ground_state": {"method": "r²SCAN+rVV10", "program": "our DFT code", "energy_above_hull_meV_per_atom": 0, "magnetic_order": "ferromagnetic"}, "notes_on_the_results": {"notes": ["The remaining notes are on the crystal's structure and ground state.", "Its volume ends 5% smaller than in the measured structure from which it began, which is beyond the usual error.", "r²SCAN puts europium's filled 4f states too high, which often closes a gap, and then makes its magnetic order unreliable. In that functional the crystal's electrons nearly fill whole bands, so the real one may well be a semiconductor.", "Spin–orbit coupling takes the ground state's density of states at the Fermi level from 0.14 to 0.39 per eV per atom.", "r²SCAN+rVV10 can choose the wrong magnetic order in a metal."]}, "run_times": {"this_property": ["Our DFT code, r²SCAN+rVV10 single point with Bader charges (32 atoms, 108 k-points, spin-polarised): 8.6 min on 16 vCPUs (Intel Xeon)."]}}